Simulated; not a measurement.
{"formula": "(NH4)2CdNi(SCN)6", "space_group": "P2_1/c", "property": "magnetic ground state among collinear orders", "method": {"name": "r²SCAN+rVV10", "program": "dft", "known_error": "On insulators without a U in our tests, it told rightly whether a magnet has a net moment or is an antiferromagnet in 124 of 135, missed measured ordered moments by 0.4 μB on average, and gave an order to 9 of 22 that really have none. Its competing phases and elements may have used any of our builds. Put on one zero, their energies agreed within 0.13 meV per atom in nine of ten, but about one magnetic run in fifty ended in another state."}, "notes": ["The moments are spins alone, and a site's is that within a sphere whose radius is about 0.4 of its atom's shortest bond.", "A label such as N2 counts that element's sites, in the structure's order.", "Without a U, the gap in r²SCAN+rVV10 of a compound with moments on an open d shell can be several times too narrow."], "caution": "Some of these results are doubtful; see the notes after them.", "values": {"magnetic_order": "ferromagnetic", "kind_of_order_is_decided_in_this_method": false, "net_moment_μB_per_formula_unit": 2.0, "magnetisation_T": 0.053, "site_moments_μB": {"Ni": 1.69, "N2": 0.03, "N4": 0.03}}, "structure": {"cell": {"a": 8.607, "b": 8.587, "c": 14.025, "beta": 122.24}, "sites": [["Cd", "2a", 0, 0, 0], ["Ni", "2d", 0.5, 0, 0.5], ["C", "4e", 0.1141, 0.0402, 0.2682], ["C", "4e", 0.2269, 0.6532, 0.0599], ["C", "4e", 0.4131, 0.187, 0.0871], ["N", "4e", 0.2483, 0.1439, 0.7228], ["N", "4e", 0.26, 0.0228, 0.3486], ["N", "4e", 0.3555, 0.6149, 0.0581], ["N", "4e", 0.4466, 0.2062, 0.5499], ["H", "4e", 0.1533, 0.1518, 0.6374], ["H", "4e", 0.1903, 0.0932, 0.7634], ["H", "4e", 0.2969, 0.2528, 0.7547], ["H", "4e", 0.3577, 0.0755, 0.7381], ["S", "4e", 0.0469, 0.6988, 0.066], ["S", "4e", 0.0881, 0.5736, 0.3459], ["S", "4e", 0.3653, 0.0403, 0.1428]], "relaxed_in": "r²SCAN+rVV10", "starting_structure": "a measured one from the Crystallography Open Database"}, "ground_state": {"method": "r²SCAN+rVV10", "program": "dft", "energy_above_hull_meV_per_atom": 181}, "notes_on_the_results": {"notes": ["The magnetic order is undecided, since the lowest states are too close to rank with confidence. One of them has opposed spins and no net moment, and the values are for another. The spins lie 8.2 Å or more apart and hardly couple, so they would be paramagnetic at all but the lowest temperatures.", "This is the lowest state found from seven collinear starts. With the full k-points, and relaxed only where that promised a gain, the best other state, in which the share of Ni–Ni pairs that are opposed is all at 8.22 Å and none at 8.61 Å, lies within 0.1 meV per Ni of it. The gap depends on the order: in r²SCAN+rVV10 and on the same k-points, another state, with opposed spins and no net moment, has a gap that is 0.08 eV wider."]}}